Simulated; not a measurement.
{"formula": "Ti3Mn2RuSi3", "space_group": "Amm2", "property": "plasma frequency and Fermi velocity", "method": {"name": "r²SCAN", "program": "The DFT code and BoltzTraP2 26.3.1", "known_error": "In our tests on 28 metals, its plasma frequencies missed the measured ones by 13% in the median and were mostly too high, most of all in the magnets Fe and FeSn, at 1.7 and 2.6 times the measured."}, "notes": ["BoltzTraP2 interpolated the bands from 390 irreducible k-points. The sums over the Fermi surface are at 300 K, without spin–orbit coupling. The plasma frequency is Drude's, unscreened. All electrons are taken to have one mean free path λ, which isn't calculated. Correlations that make electrons heavier are left out.", "These are the figures of the magnetic order that is given, and can change much with that order.", "The remaining notes are on the crystal's structure and ground state.", "r²SCAN can give a metal moments that are too large, or that the real one lacks, and can choose the wrong order."], "values": {"plasma_frequency_eV": 2.55, "rms_fermi_velocity_1e5_m_per_s": 2.72, "resistivity_times_mean_free_path_1e-16_ohm_m2": 22.3, "lowest_plasma_frequency_eV": 0.74, "highest_plasma_frequency_eV": 3.91, "resistivity_times_mean_free_path_along_best_axis_1e-16_ohm_m2": 10.3, "resistivity_times_mean_free_path_along_worst_axis_1e-16_ohm_m2": 155, "spin_polarisation_of_current_percent": 21}, "structure": {"cell": {"a": 3.369, "b": 11.249, "c": 6.54}, "sites": [["Ti", "2a", 0, 0, 0], ["Ti", "4d", 0, 0.2084, 0.3851], ["Mn", "4e", 0.5, 0.1286, 0.7194], ["Ru", "2b", 0.5, 0, 0.3433], ["Si", "2a", 0, 0, 0.5993], ["Si", "4e", 0.5, 0.1659, 0.091]], "relaxed_in": "r²SCAN", "starting_structure": "a calculated one from the Open Quantum Materials Database"}, "ground_state": {"method": "r²SCAN", "program": "dft", "energy_above_hull_meV_per_atom": 30, "magnetic_order": "ferrimagnetic"}, "notes_on_the_results": {"notes": ["The plasma frequency is 3.91 eV along a, 1.92 along c and 0.74 along b, with a root mean square of 2.55.", "The resistivity times λ is 10.3 × 10⁻¹⁶ Ω m² along a, 32.7 along c and 155 along b, with a harmonic mean of 22.3.", "The mean plasma frequency is 1.99 eV for the majority spin and 1.60 eV for the minority spin, which add in squares. In these sums the two spins have 0.24 and 0.23 states per eV and atom, with root-mean-square velocities of 2.96 and 2.44 × 10⁵ m/s. With one relaxation time, the current's spin polarisation is 21%, in favour of the majority spin."]}, "run_times": {"this_property": ["r²SCAN single point with band energies, 5 runs (18 atoms, 396 k-points, spin-polarised): from 57 s (bands at 66 k-points) to 2.6 min (bands at 320 k-points) on 16 vCPUs (AMD EPYC), summing to 9.1 min.", "BoltzTraP2, band interpolation and Boltzmann transport, 3 runs (18 atoms): from 8 s (20 bands, 66 irreducible k-points) to 9 s (21 bands, 390 irreducible k-points) on 4 vCPUs (AMD EPYC), summing to 25 s.", "Together these used 2.5 vCPU-hours."]}}